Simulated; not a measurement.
{"formula": "CaBi2Se4", "space_group": "R-3m", "property": "shifts of the vibrations at Γ with pressure", "method": {"name": "harmonic modes at Γ, from force constants by displacements in r²SCAN+rVV10, in cells with 2% less and more volume, with the shape and atoms relaxed", "program": "The DFT code, with our own scripts for the modes and their slopes", "known_error": "In our tests on 14 insulators without moments, half of 62 measured slopes, all under 10 cm⁻¹ per GPa, were met within 0.4, and nine in ten within 1.1."}, "notes": ["A Grüneisen parameter is −d ln ν/d ln V, and a slope is that times the frequency over the bulk modulus, both at zero pressure and 0 K.", "Under 50 cm⁻¹ neither a Grüneisen parameter nor a slope counts as a value, since a small error in the forces can change them much.", "In our tests, two codes' Grüneisen parameters differed by up to 0.15 for lines above 170 cm⁻¹, and mostly by up to 0.4 for those from 90 to 150, and none under 90 was compared. For a line near 90 cm⁻¹ that pressure softens fast, they were −5.9 and −4.4.", "Polar modes are taken at their transverse frequencies.", "The vibrations are calculated without spin–orbit coupling, which can shift them with such heavy atoms.", "The remaining notes are on the crystal's structure and ground state.", "The ground state's two gaps alone don't show whether spin–orbit coupling has inverted the bands.", "Without spin–orbit coupling, the gap in r²SCAN+rVV10 of a compound of Pb, Bi or Po can be far wider than the real one, as it is in PbTe and Bi₂Te₃.", "With spin–orbit coupling a gap in r²SCAN+rVV10 is usually too narrow, unless the bands are inverted, so it needn't be nearer the real one than the gap without."], "values": {"highest_mode_slope_cm-1_per_GPa": 2.7, "highest_mode_gruneisen_parameter": 0.4, "least_gruneisen_parameter_of_modes_from_50_cm-1": 0.39, "modes": [{"frequency_cm-1": 30, "symmetry": "Eg", "allowed_in": "Raman", "gruneisen_parameter": null, "slope_cm-1_per_GPa": null, "kinetic_energy_and_motion": "Bi 81%, Se 19%"}, {"frequency_cm-1": 54, "symmetry": "A1g", "allowed_in": "Raman", "gruneisen_parameter": 2.8, "slope_cm-1_per_GPa": 4.4, "kinetic_energy_and_motion": "Bi 66%, Se 34%"}, {"frequency_cm-1": 63, "symmetry": "Eu", "allowed_in": "infrared", "gruneisen_parameter": 1.6, "slope_cm-1_per_GPa": 2.9, "kinetic_energy_and_motion": "Se 51%, Bi 34%; stretches Bi–Se"}, {"frequency_cm-1": 105, "symmetry": "Eg", "allowed_in": "Raman", "gruneisen_parameter": 1.9, "slope_cm-1_per_GPa": 5.9, "kinetic_energy_and_motion": "Se 89%; stretches Bi–Se"}, {"frequency_cm-1": 119, "symmetry": "A2u", "allowed_in": "infrared", "gruneisen_parameter": 0.4, "slope_cm-1_per_GPa": 1.5, "kinetic_energy_and_motion": "Se 77%; stretches Bi–Se"}, {"frequency_cm-1": 129, "symmetry": "Eu", "allowed_in": "infrared", "gruneisen_parameter": 0.7, "slope_cm-1_per_GPa": 2.6, "kinetic_energy_and_motion": "Se 81%; stretches Bi–Se"}, {"frequency_cm-1": 141, "symmetry": "Eg", "allowed_in": "Raman", "gruneisen_parameter": 1.0, "slope_cm-1_per_GPa": 4.4, "kinetic_energy_and_motion": "Se 92%; stretches Bi–Se"}, {"frequency_cm-1": 162, "symmetry": "A1g", "allowed_in": "Raman", "gruneisen_parameter": 0.7, "slope_cm-1_per_GPa": 3.4, "kinetic_energy_and_motion": "Se 100%; stretches Bi–Se"}, {"frequency_cm-1": 175, "symmetry": "A2u", "allowed_in": "infrared", "gruneisen_parameter": 0.39, "slope_cm-1_per_GPa": 2.0, "kinetic_energy_and_motion": "Se 68%, Bi 30%; stretches Bi–Se"}, {"frequency_cm-1": 180, "symmetry": "Eu", "allowed_in": "infrared", "gruneisen_parameter": 1.12, "slope_cm-1_per_GPa": 6.0, "kinetic_energy_and_motion": "Ca 72%, Se 28%; stretches Ca–Se"}, {"frequency_cm-1": 186, "symmetry": "A1g", "allowed_in": "Raman", "gruneisen_parameter": 0.68, "slope_cm-1_per_GPa": 3.7, "kinetic_energy_and_motion": "Se 66%, Bi 34%; stretches Bi–Se"}, {"frequency_cm-1": 229, "symmetry": "A2u", "allowed_in": "infrared", "gruneisen_parameter": 0.4, "slope_cm-1_per_GPa": 2.7, "kinetic_energy_and_motion": "Ca 83%; stretches Ca–Se"}], "bulk_modulus_GPa": 34, "percent_change_of_axes_for_1_percent_of_volume": {"a": 0.18, "c": 0.64}}, "structure": {"cell": {"a": 4.159, "c": 39.674}, "sites": [["Ca", "3a", 0, 0, 0], ["Bi", "6c", 0, 0, 0.4257], ["Se", "6c", 0, 0, 0.131], ["Se", "6c", 0, 0, 0.2906]], "relaxed_in": "r²SCAN+rVV10", "starting_structure": "a calculated one from the Alexandria database"}, "ground_state": {"method": "r²SCAN+rVV10", "program": "dft", "energy_above_hull_meV_per_atom": 19, "magnetic_order": "none"}, "notes_on_the_results": {"notes": ["A separate calculation of its harmonic spectrum, by frozen waves, found no imaginary mode at its own wavevectors."]}, "run_times": {"this_property": ["r²SCAN+rVV10 relaxation in a fixed cell, 5 runs (7 atoms, 196 k-points): from 7 s (1 step) to 12 s (5 steps) on 16 vCPUs (AMD EPYC), summing to 49 s.", "r²SCAN+rVV10 finite-difference Γ-point phonons with their ground state, 4 runs (7 atoms): from 46 s (128 k-points) to 2.0 min (432 k-points) on 16 vCPUs (Intel Xeon), summing to 5.5 min.", "Together these used 1.7 vCPU-hours."]}}